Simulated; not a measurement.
{"formula": "La3SbS6", "space_group": "Cmc2_1", "property": "surface energy and band edges", "of": {"face": "(1 1 1)", "terminations": ["La, with S at 0.35 Å and S at 0.90 Å beneath it as cut", "Sb, with 2 S at 0.41 Å beneath it as cut"]}, "method": {"name": "r²SCAN+rVV10 on a slab", "program": "dft"}, "notes": ["The cut breaks 8.1 La–S (2.82 to 3.18 Å) and 2.0 Sb–S (2.79 Å) bonds per nm², besides 1.0 Sb–S (3.26 Å) contacts, for the two new faces together.", "The slab's two sides differ, so its energy and stress are their means, and any pair of numbers is in the order of the terminations.", "The slab is bare and stoichiometric. A learned potential (PET-OMat) chose its cut.", "The values leave out spin–orbit coupling.", "The remaining notes are on the crystal's structure and ground state.", "The gap in r²SCAN+rVV10 is typically 20 to 30% too narrow, by our tests."], "caution": "Some of these results are doubtful; see the notes after them.", "structure": {"cell": {"a": 11.065, "b": 13.846, "c": 7.078}, "sites": [["La", "4a", 0, 0.0998, 0], ["La", "8b", 0.186, 0.3979, 0.0814], ["Sb", "4a", 0, 0.326, 0.6091], ["S", "4a", 0, 0.2699, 0.2306], ["S", "4a", 0, 0.4849, 0.8358], ["S", "8b", 0.162, 0.2412, 0.7846], ["S", "8b", 0.1638, 0.024, 0.2892]], "relaxed_in": "r²SCAN+rVV10", "starting_structure": "a calculated one from the Alexandria database", "slab": {"atoms": 60, "thickness_A": 16.4, "surface_cell": {"a": 8.86, "b": 11.34, "gamma": 80.1}}}, "values": {"mean_surface_energy_J_per_m2": null, "ionisation_energy_eV": null, "electron_affinity_eV": null}, "ground_state": {"method": "r²SCAN+rVV10", "program": "dft", "energy_above_hull_meV_per_atom": 49, "magnetic_order": "none"}, "notes_on_the_results": {"notes": ["As cut, the slab has an electric field inside, from a polar cut or from charge that passes between its sides, and it wasn't relaxed. Another termination of this face needn't have one. Such a field tilts a slab's levels, and makes its energy depend on its thickness. So its figures are unreliable, and none is given as a value."], "on_the_method": {"known_error": "None applies, since it gives no value."}}, "run_times": {"this_property": ["The learned potential PET-OMat, first guess at the structure, which DFT may not use (20 atoms): 9 s on 4 vCPUs (AMD EPYC).", "The learned potential PET-OMat, screening and relaxations of candidate slabs, 5 runs (at most 128 atoms): from 61 s (1 face) to 10 min (13 faces) on 16 vCPUs (AMD EPYC), summing to 20 min.", "r²SCAN+rVV10 single point, 15 runs: from 11 s (20 atoms, 60 k-points) to 7.6 min (100 atoms, 25 k-points, cell with vacuum) on 16 vCPUs (AMD EPYC), summing to 25 min.", "r²SCAN+rVV10 single point, 4 runs (20 atoms): from 18 s (3×3×3 k-mesh) to 38 s (28 k-points) on 4 vCPUs (AMD EPYC), summing to 2.0 min.", "r²SCAN+rVV10 single point (200 atoms, 15 k-points, cell with vacuum): 22 min on 32 vCPUs (Intel Xeon).", "r²SCAN+rVV10 relaxation in a fixed cell, 4 runs (cell with vacuum): from 27 s (40 atoms, 6 k-points, 6 steps) to 3.8 min (60 atoms, 8 k-points, 7 steps) on 16 vCPUs (AMD EPYC), summing to 6.0 min.", "r²SCAN+rVV10 single point with band energies (60 atoms, 12 k-points, bands at 14 k-points, cell with vacuum): 96 s on 16 vCPUs (AMD EPYC).", "r²SCAN+rVV10 single point with band energies, 2 runs (20 atoms, bands at 1 k-point): 15 s (16 k-points) and 19 s (3×3×3 k-mesh) on 4 vCPUs (AMD EPYC).", "HSE06 single point with band energies (20 atoms, 16 k-points, bands at 4 k-points): 1.9 min on 16 vCPUs (Intel Xeon).", "HSE06 single point (40 atoms, 6 k-points, cell with vacuum): 2.2 min on 16 vCPUs (AMD EPYC).", "Together these used 27 vCPU-hours.", "These runs were for 7 cuts of its faces together."]}}